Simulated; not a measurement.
{"material": "PdSi on ZnO(10-10)", "family": "contacts to zinc oxide and gallium oxide", "design": {"semiconductor": "ZnO", "face": "(10-10)", "contact": "PdSi"}, "name": "PdSi on ZnO(10-10)", "semiconductor": "ZnO", "semiconductor_face": "(10-10)", "contact": "PdSi", "contact_structure": "MnP type", "contact_space_group": "Pnma", "spin": "none, so any magnetic order is left out", "terminating_element": null, "segregated_element": null, "method": "Periodic cells of alternating semiconductor and contact, each with two interfaces and its own orientation of the contact, which takes the strain. The learned potential PET-MAD chose each cell's endings and arrangement. Our DFT code then relaxed all but the semiconductor's middle in r²SCAN (PAW, 480 eV). A barrier joins r²SCAN's Fermi level to the bulk's HSE06 band edges through the electrostatic potential in that middle, with spin–orbit coupling in the valence edge. It and the interface energy are means of the cell's two interfaces. The interface energy is against the bulk semiconductor and the strained contact, whose strain energy is the learned potential's, at the chemical potentials given, which are in the middle of any range that is left free, and against the pure element for any added atoms. That with no reservoir has each cell at the potentials that favour it least, of those that the two crystals allow. A relaxation has settled once its forces are under 0.12 eV/Å and the next step promises under 0.03 eV, or once they are under 0.35 eV/Å and two steps have gained under 0.03 eV.", "check_against_measurements": {"summary": "This method failed its comparison with measurements on such contacts. Against published electron barriers of 28 contacts on ZnO and β-Ga₂O₃, it was 0.57 eV off (root mean square), and 0.28 eV too low on average. The difference between two contacts was 0.75 eV off, which is worse than the 0.25 eV of predicting none, as it makes barriers vary with the metal far more than measured ones do. Compounds and interface energies are unchecked. That comparison came before the search was made to favour stoichiometric faces, and a rerun of most of its cases was still worse than predicting none. The calculated gaps of ZnO and β-Ga₂O₃ are only 2.50 and 4.19 eV, against a measured 3.35 (as quoted in Allen's thesis, University of Canterbury, 2008) and 4.88 (as quoted by Mock et al., Physical Review B 96, 245205, 2017), so hole barriers are probably too low. So these values are this method's, and aren't known to be a real contact's.", "properties": {}}, "notes": ["every interface is clean and at 0 K; the search lets the outer 3 to 4 Å of each crystal mix, which for a reactive metal can take up most or all of the contact, as that may be only 11 Å thick", "the search is short and can miss the lowest arrangement, and the barriers have no image lowering or band bending", "the k-mesh is shifted to leave out the zone's centre, so states at a band's very edge aren't sampled; a negative barrier means that the Fermi level lies in the band, and its size is rough", "VASP supplied the band edges' small steps from the k-mesh to the true extrema, and the spin–orbit shift", "in choosing the cells, any more or less O than a stoichiometric face has was priced at whichever end of the semiconductor's range of chemical potentials favours it least"], "caution": "Some of these results are doubtful; see the notes after them.", "electron_barrier_eV": -0.06, "hole_barrier_eV": 2.55, "hse06_band_gap_eV": 2.5, "interface_energy_J_per_m2": -0.24, "interface_energy_with_no_reservoir_J_per_m2": 0.02, "values_are": "means over the cells", "cells_without_a_result": 0, "barrier_standard_error_eV": 0.2, "barrier_standard_error_is": "from the difference between a cell's two interfaces", "chemical_potentials_against_the_elements_eV": {"Zn": -1.64, "O": -1.64, "Pd": -0.51, "Si": -0.51}, "cells": [{"contact_face": "(010)", "contact_strains_percent": [5.7, -6.4], "area_angstrom2": 33.8, "formula": "O33Pd19Si18Zn32", "electron_barrier_eV": -0.12, "hole_barrier_eV": 2.61, "interface_energy_J_per_m2": -0.53, "rough_electron_barriers_at_the_semiconductors_upper_and_lower_faces_from_the_field_in_its_middle_eV": [0.28, -0.51], "k_mesh": [6, 4, 1], "largest_force_eV_per_angstrom": 0.041, "relaxation_settled": true, "thickest_mixed_layer_angstrom": 2.7, "contact_atoms": 37, "contact_atoms_over_3.6_angstrom_from_the_semiconductors": 18, "structure_from_the_learned_potential": {"lattice_angstrom": [[0.0, 5.226, 0.0], [-6.478, 0.0, 0.0], [3.156, 0.762, 39.332]], "species": ["Pd", "Si", "Pd", "Si", "Pd", "Zn", "Zn", "Pd", "O", "Si", "Si", "O", "O", "O", "Zn", "Zn", "O", "O", "Zn", "O", "Zn", "O", "O", "Zn", "Zn", "Zn", "O", "Zn", "O", "Zn", "O", "Zn", "O", "Zn", "O", "Zn", "O", "Zn", "O", "Zn", "O", "Zn", "O", "Zn", "O", "Zn", "O", "Zn", "O", "Zn", "O", "Zn", "O", "Zn", "O", "Zn", "O", "Zn", "Zn", "O", "O", "Zn", "O", "O", "Zn", "Zn", "O", "Zn", "O", "O", "Si", "O", "Si", "Pd", "Zn", "Zn", "Pd", "Pd", "Si", "Si", "Pd", "Pd", "Si", "Pd", "Si", "Pd", "Si", "Si", "Pd", "Pd", "Si", "Pd", "Si", "Pd", "Si", "Si", "Pd", "Pd", "Si", "Pd", "Si", "Pd"], "cartesian_positions_angstrom": [[-0.895, 3.808, -14.449], [-3.301, 4.685, -14.237], [-1.71, 1.225, -14.303], [-5.742, 2.037, -14.102], [-4.715, 3.651, -12.723], [-0.091, 0.164, -12.549], [-2.239, 3.024, -12.357], [-4.131, 1.031, -12.301], [-1.335, 4.741, -11.133], [-2.404, 0.672, -10.783], [-4.894, 5.229, -10.271], [-1.808, 2.112, -10.182], [-5.078, 3.592, -10.092], [-3.311, 0.072, -9.447], [-0.092, 2.587, -9.364], [-3.338, 3.028, -9.373], [-5.886, 0.747, -9.221], [-0.056, 3.224, -7.513], [-6.418, 5.183, -7.457], [-3.269, 3.182, -7.465], [-3.225, 5.163, -7.314], [-1.572, 0.601, -6.586], [-4.832, 0.606, -6.5], [-4.919, 2.579, -6.537], [-1.633, 2.582, -6.524], [-4.86, -0.016, -4.61], [-4.863, 3.236, -4.699], [-1.613, 0.002, -4.643], [-1.623, 3.247, -4.696], [0.0, 2.62, -3.74], [0.0, 0.64, -3.74], [-3.239, 2.62, -3.74], [-3.239, 0.64, -3.74], [-3.239, 0.008, -1.87], [-3.239, 3.253, -1.87], [0.0, 0.008, -1.87], [0.0, 3.253, -1.87], [-4.858, 2.62, -0.935], [-4.858, 0.64, -0.935], [-1.619, 2.62, -0.935], [-1.619, 0.64, -0.935], [-1.619, 0.008, 0.935], [-1.619, 3.253, 0.935], [-4.858, 0.008, 0.935], [-4.858, 3.253, 0.935], [-3.239, 2.62, 1.87], [-3.239, 0.64, 1.87], [0.0, 2.62, 1.87], [0.0, 0.64, 1.87], [0.0, 0.008, 3.74], [0.0, 3.253, 3.74], [-3.239, 0.008, 3.74], [-3.239, 3.253, 3.74], [-1.611, 2.627, 4.671], [-1.617, 0.646, 4.665], [-4.864, 2.616, 4.652], [-4.863, 0.637, 4.67], [-1.593, 5.221, 6.507], [-4.902, 5.222, 6.522], [-4.89, 3.241, 6.526], [-1.568, 3.236, 6.584], [-3.234, 2.592, 7.359], [-3.234, 0.624, 7.383], [-0.028, 0.628, 7.515], [-6.453, 2.612, 7.558], [-3.286, 5.222, 9.214], [-3.472, 3.28, 9.202], [-6.473, 5.261, 9.391], [-6.092, 3.32, 9.472], [-4.847, 1.026, 9.9], [-4.706, 2.66, 10.106], [-1.691, 0.646, 10.201], [-2.108, 1.118, 11.703], [-3.667, 2.929, 12.233], [-4.333, 0.5, 12.65], [-5.943, 3.776, 12.774], [-1.809, 4.638, 13.38], [-0.972, 1.974, 13.498], [-2.697, 2.852, 14.837], [-0.137, 0.205, 14.858], [-4.999, 2.011, 14.956], [-4.286, 4.618, 15.02], [-5.865, 3.655, 16.575], [-1.03, 1.911, 16.521], [-3.45, 1.07, 16.562], [-1.808, 4.524, 16.568], [-0.237, 0.227, 18.266], [-2.593, 2.828, 18.263], [-4.256, 4.587, 18.266], [-5.057, 1.974, 18.282], [-5.838, 3.675, 19.989], [-1.014, 1.912, 19.994], [-3.461, 1.054, 19.982], [-1.818, 4.524, 19.984], [-0.221, 0.221, 21.688], [-2.599, 2.826, 21.704], [-4.246, 4.589, 21.723], [-5.047, 1.976, 21.692], [-5.871, 3.657, 23.382], [-1.024, 1.897, 23.429], [-3.421, 1.09, 23.417], [-1.776, 4.513, 23.368]]}, "structure_relaxed_in_r2scan": {"lattice_angstrom": [[0.0, 5.226, 0.0], [-6.478, 0.0, 0.0], [3.199, 0.839, 39.434]], "species": ["Pd", "Si", "Pd", "Si", "Pd", "Zn", "Zn", "Pd", "O", "Si", "Si", "O", "O", "O", "Zn", "Zn", "O", "O", "Zn", "O", "Zn", "O", "O", "Zn", "Zn", "Zn", "O", "Zn", "O", "Zn", "O", "Zn", "O", "Zn", "O", "Zn", "O", "Zn", "O", "Zn", "O", "Zn", "O", "Zn", "O", "Zn", "O", "Zn", "O", "Zn", "O", "Zn", "O", "Zn", "O", "Zn", "O", "Zn", "Zn", "O", "O", "Zn", "O", "O", "Zn", "Zn", "O", "Zn", "O", "O", "Si", "O", "Si", "Pd", "Zn", "Zn", "Pd", "Pd", "Si", "Si", "Pd", "Pd", "Si", "Pd", "Si", "Pd", "Si", "Si", "Pd", "Pd", "Si", "Pd", "Si", "Pd", "Si", "Si", "Pd", "Pd", "Si", "Pd", "Si", "Pd"], "cartesian_positions_angstrom": [[-0.938, 3.714, -14.482], [-3.374, 4.622, -14.266], [-1.749, 1.117, -14.416], [-5.774, 1.956, -14.156], [-4.808, 3.555, -12.744], [-0.12, 0.122, -12.624], [-2.391, 2.845, -12.565], [-4.111, 0.928, -12.326], [-1.193, 4.895, -11.054], [-2.359, 0.73, -10.768], [-4.853, 5.277, -10.276], [-1.827, 2.157, -10.079], [-5.076, 3.647, -10.068], [-3.27, 0.07, -9.438], [-0.088, 2.641, -9.389], [-3.342, 3.085, -9.371], [-5.79, 0.834, -9.196], [-0.052, 3.269, -7.501], [-6.402, 5.228, -7.501], [-3.273, 3.229, -7.44], [-3.214, 5.223, -7.358], [-1.557, 0.633, -6.585], [-4.818, 0.637, -6.49], [-4.92, 2.608, -6.545], [-1.631, 2.617, -6.538], [-4.859, -0.009, -4.633], [-4.865, 3.243, -4.678], [-1.612, 0.011, -4.672], [-1.623, 3.255, -4.679], [0.0, 2.62, -3.74], [0.0, 0.64, -3.74], [-3.239, 2.62, -3.74], [-3.239, 0.64, -3.74], [-3.239, 0.008, -1.87], [-3.239, 3.253, -1.87], [0.0, 0.008, -1.87], [0.0, 3.253, -1.87], [-4.858, 2.62, -0.935], [-4.858, 0.64, -0.935], [-1.619, 2.62, -0.935], [-1.619, 0.64, -0.935], [-1.619, 0.008, 0.935], [-1.619, 3.253, 0.935], [-4.858, 0.008, 0.935], [-4.858, 3.253, 0.935], [-3.239, 2.62, 1.87], [-3.239, 0.64, 1.87], [0.0, 2.62, 1.87], [0.0, 0.64, 1.87], [0.0, 0.008, 3.74], [0.0, 3.253, 3.74], [-3.239, 0.008, 3.74], [-3.239, 3.253, 3.74], [-1.609, 2.626, 4.69], [-1.616, 0.645, 4.653], [-4.866, 2.613, 4.664], [-4.862, 0.635, 4.661], [-1.581, 5.219, 6.51], [-4.89, 5.22, 6.53], [-4.883, 3.244, 6.517], [-1.551, 3.236, 6.584], [-3.225, 2.594, 7.374], [-3.22, 0.63, 7.362], [-0.017, 0.634, 7.496], [-6.434, 2.615, 7.594], [-3.268, 5.246, 9.215], [-3.452, 3.312, 9.186], [-6.444, 5.27, 9.395], [-6.058, 3.343, 9.471], [-4.827, 1.059, 9.851], [-4.665, 2.689, 10.132], [-1.659, 0.686, 10.166], [-2.071, 1.124, 11.682], [-3.646, 2.906, 12.276], [-4.293, 0.495, 12.65], [-5.923, 3.74, 12.794], [-1.804, 4.639, 13.34], [-1.028, 2.003, 13.494], [-2.738, 2.872, 14.86], [-0.187, 0.224, 14.86], [-5.032, 1.996, 14.891], [-4.342, 4.608, 14.954], [-5.866, 3.638, 16.557], [-1.055, 1.923, 16.519], [-3.498, 1.066, 16.535], [-1.837, 4.539, 16.569], [-0.263, 0.256, 18.243], [-2.623, 2.849, 18.246], [-4.312, 4.595, 18.299], [-5.063, 1.981, 18.3], [-5.85, 3.647, 20.021], [-1.063, 1.918, 19.989], [-3.508, 1.035, 20.021], [-1.827, 4.534, 19.95], [-0.273, 0.245, 21.707], [-2.583, 2.868, 21.718], [-4.284, 4.583, 21.733], [-5.048, 1.969, 21.753], [-5.884, 3.668, 23.445], [-1.04, 1.893, 23.445], [-3.414, 1.056, 23.46], [-1.775, 4.503, 23.404]]}}, {"contact_face": "(001)", "contact_strains_percent": [-6.2, -6.4], "area_angstrom2": 33.8, "formula": "O32Pd20Si20Zn32", "electron_barrier_eV": 0.0, "hole_barrier_eV": 2.49, "interface_energy_J_per_m2": 0.06, "rough_electron_barriers_at_the_semiconductors_upper_and_lower_faces_from_the_field_in_its_middle_eV": [-0.07, 0.08], "k_mesh": [6, 6, 1], "largest_force_eV_per_angstrom": 0.119, "relaxation_settled": true, "thickest_mixed_layer_angstrom": 0.0, "contact_atoms": 40, "contact_atoms_over_3.6_angstrom_from_the_semiconductors": 26, "structure_from_the_learned_potential": {"lattice_angstrom": [[3.239, 5.226, 0.0], [-3.239, 5.226, 0.0], [1.639, 0.021, 39.602]], "species": ["Si", "Si", "Pd", "Pd", "Pd", "Pd", "Si", "Si", "Zn", "Zn", "O", "O", "O", "O", "Zn", "Zn", "Zn", "Zn", "O", "O", "O", "O", "Zn", "Zn", "O", "O", "Zn", "Zn", "Zn", "O", "Zn", "O", "Zn", "O", "Zn", "O", "Zn", "O", "Zn", "O", "Zn", "O", "Zn", "O", "Zn", "O", "Zn", "O", "Zn", "O", "Zn", "O", "Zn", "O", "Zn", "O", "Zn", "O", "Zn", "O", "Zn", "Zn", "O", "O", "Zn", "Zn", "O", "O", "O", "O", "Zn", "Zn", "Si", "Si", "Pd", "Pd", "Pd", "Pd", "Si", "Si", "Si", "Si", "Pd", "Pd", "Pd", "Pd", "Si", "Si", "Si", "Si", "Pd", "Pd", "Pd", "Pd", "Si", "Si", "Si", "Si", "Pd", "Pd", "Pd", "Pd", "Si", "Si"], "cartesian_positions_angstrom": [[-1.624, 7.73, -15.85], [1.614, 7.704, -15.779], [-0.048, 6.03, -15.048], [0.036, 0.804, -15.048], [-0.059, 8.686, -14.134], [0.05, 3.46, -14.134], [1.614, 5.178, -13.442], [-1.624, 5.092, -13.407], [-1.619, 2.711, -12.214], [1.62, 2.674, -12.194], [1.612, 5.958, -12.017], [-1.627, 5.917, -12.004], [-1.622, 3.214, -10.313], [1.616, 3.218, -10.31], [1.616, 5.189, -10.193], [-1.623, 5.182, -10.174], [-0.002, 7.809, -9.347], [-0.004, 2.583, -9.347], [-0.001, 5.834, -9.309], [-0.006, 0.608, -9.309], [-0.001, 8.455, -7.497], [-0.001, 3.229, -7.497], [-0.001, 5.209, -7.425], [-0.003, 10.435, -7.425], [-1.621, 5.853, -6.531], [1.618, 5.854, -6.529], [-1.62, 7.833, -6.54], [1.618, 7.834, -6.539], [1.619, 5.227, -4.651], [1.62, 3.247, -4.683], [-1.62, 5.228, -4.652], [-1.619, 3.247, -4.682], [0.0, 2.62, -3.74], [0.0, 0.64, -3.74], [0.0, 7.846, -3.74], [0.0, 5.866, -3.74], [0.0, 0.008, -1.87], [0.0, 8.479, -1.87], [0.0, 5.233, -1.87], [0.0, 3.253, -1.87], [1.619, 2.62, -0.935], [-1.619, 5.866, -0.935], [-1.619, 2.62, -0.935], [1.619, 5.866, -0.935], [-1.619, 5.233, 0.935], [-1.619, 3.253, 0.935], [1.619, 5.233, 0.935], [1.619, 3.253, 0.935], [0.0, 7.846, 1.87], [0.0, 5.866, 1.87], [0.0, 2.62, 1.87], [0.0, 0.64, 1.87], [0.0, 5.233, 3.74], [0.0, 3.253, 3.74], [0.0, 0.008, 3.74], [0.0, 8.479, 3.74], [-1.618, 2.611, 4.637], [1.619, 5.856, 4.697], [1.619, 2.611, 4.637], [-1.619, 5.856, 4.696], [-1.618, 5.218, 6.551], [1.618, 5.218, 6.551], [1.617, 3.242, 6.516], [-1.616, 3.242, 6.516], [0.0, 7.817, 7.382], [0.0, 2.6, 7.404], [-0.0, 0.627, 7.512], [-0.0, 5.848, 7.516], [0.007, 8.552, 9.21], [0.006, 3.378, 9.224], [0.014, 0.085, 9.398], [0.013, 5.358, 9.422], [0.008, 7.717, 10.608], [0.008, 2.602, 10.65], [-1.682, 6.099, 11.34], [1.695, 6.098, 11.338], [1.679, 3.442, 12.252], [-1.663, 3.442, 12.251], [0.008, 5.11, 12.971], [0.008, 10.369, 13.061], [-1.59, 6.893, 13.827], [1.612, 6.894, 13.826], [0.01, 3.374, 14.679], [0.01, 8.598, 14.725], [0.012, 0.764, 15.515], [0.012, 5.983, 15.512], [-1.599, 4.289, 16.35], [1.621, 4.288, 16.35], [0.01, 2.527, 17.145], [0.011, 7.744, 17.151], [-1.612, 6.049, 17.984], [1.632, 6.049, 17.984], [-1.61, 3.436, 18.817], [1.637, 3.436, 18.817], [0.011, 10.364, 19.662], [0.011, 5.134, 19.652], [-1.612, 6.899, 20.454], [1.641, 6.899, 20.454], [0.014, 3.368, 21.287], [0.014, 8.599, 21.289], [0.016, 0.758, 22.122], [0.015, 5.982, 22.086], [-1.59, 4.276, 22.98], [1.618, 4.276, 22.98]]}, "structure_relaxed_in_r2scan": {"lattice_angstrom": [[3.239, 5.226, 0.0], [-3.239, 5.226, 0.0], [1.635, -0.015, 39.65]], "species": ["Si", "Si", "Pd", "Pd", "Pd", "Pd", "Si", "Si", "Zn", "Zn", "O", "O", "O", "O", "Zn", "Zn", "Zn", "Zn", "O", "O", "O", "O", "Zn", "Zn", "O", "O", "Zn", "Zn", "Zn", "O", "Zn", "O", "Zn", "O", "Zn", "O", "Zn", "O", "Zn", "O", "Zn", "O", "Zn", "O", "Zn", "O", "Zn", "O", "Zn", "O", "Zn", "O", "Zn", "O", "Zn", "O", "Zn", "O", "Zn", "O", "Zn", "Zn", "O", "O", "Zn", "Zn", "O", "O", "O", "O", "Zn", "Zn", "Si", "Si", "Pd", "Pd", "Pd", "Pd", "Si", "Si", "Si", "Si", "Pd", "Pd", "Pd", "Pd", "Si", "Si", "Si", "Si", "Pd", "Pd", "Pd", "Pd", "Si", "Si", "Si", "Si", "Pd", "Pd", "Pd", "Pd", "Si", "Si"], "cartesian_positions_angstrom": [[-1.624, 7.792, -15.84], [1.615, 7.74, -15.762], [-0.056, 6.084, -15.015], [0.048, 0.858, -15.015], [-0.037, 8.738, -14.088], [0.029, 3.513, -14.088], [1.615, 5.191, -13.44], [-1.624, 5.106, -13.388], [-1.622, 2.707, -12.238], [1.616, 2.683, -12.228], [1.614, 5.964, -12.008], [-1.624, 5.934, -11.988], [-1.622, 3.207, -10.296], [1.617, 3.212, -10.299], [1.617, 5.178, -10.218], [-1.622, 5.17, -10.193], [-0.003, 7.802, -9.369], [-0.002, 2.576, -9.369], [0.001, 5.829, -9.302], [-0.006, 0.603, -9.302], [-0.001, 8.448, -7.485], [-0.001, 3.222, -7.485], [0.0, 5.201, -7.444], [-0.003, 10.427, -7.444], [-1.621, 5.846, -6.526], [1.618, 5.847, -6.524], [-1.62, 7.825, -6.549], [1.618, 7.826, -6.548], [1.619, 5.223, -4.662], [1.619, 3.244, -4.676], [-1.619, 5.224, -4.663], [-1.62, 3.244, -4.675], [0.0, 2.62, -3.74], [0.0, 0.64, -3.74], [0.0, 7.846, -3.74], [0.0, 5.866, -3.74], [0.0, 0.008, -1.87], [0.0, 8.479, -1.87], [0.0, 5.233, -1.87], [0.0, 3.253, -1.87], [1.619, 2.62, -0.935], [-1.619, 5.866, -0.935], [-1.619, 2.62, -0.935], [1.619, 5.866, -0.935], [-1.619, 5.233, 0.935], [-1.619, 3.253, 0.935], [1.619, 5.233, 0.935], [1.619, 3.253, 0.935], [0.0, 7.846, 1.87], [0.0, 5.866, 1.87], [0.0, 2.62, 1.87], [0.0, 0.64, 1.87], [0.0, 5.233, 3.74], [0.0, 3.253, 3.74], [0.0, 0.008, 3.74], [0.0, 8.479, 3.74], [-1.618, 2.604, 4.652], [1.62, 5.851, 4.682], [1.618, 2.604, 4.653], [-1.619, 5.851, 4.682], [-1.619, 5.206, 6.565], [1.622, 5.206, 6.565], [1.617, 3.233, 6.508], [-1.614, 3.233, 6.508], [0.001, 7.798, 7.394], [0.001, 2.582, 7.422], [0.002, 0.616, 7.497], [0.002, 5.836, 7.493], [0.007, 8.556, 9.189], [0.007, 3.369, 9.211], [0.007, 0.08, 9.421], [0.007, 5.337, 9.435], [0.007, 7.717, 10.582], [0.007, 2.598, 10.643], [-1.655, 6.132, 11.284], [1.669, 6.132, 11.284], [1.686, 3.476, 12.21], [-1.671, 3.476, 12.21], [0.007, 5.125, 12.945], [0.007, 10.41, 13.039], [-1.592, 6.922, 13.812], [1.608, 6.922, 13.812], [0.008, 3.384, 14.668], [0.008, 8.608, 14.696], [0.008, 0.771, 15.54], [0.009, 5.998, 15.532], [-1.604, 4.299, 16.353], [1.621, 4.299, 16.353], [0.01, 2.545, 17.154], [0.01, 7.772, 17.15], [-1.606, 6.065, 17.98], [1.625, 6.065, 17.98], [-1.611, 3.451, 18.854], [1.632, 3.451, 18.854], [0.01, 10.384, 19.686], [0.01, 5.153, 19.683], [-1.616, 6.906, 20.481], [1.637, 6.906, 20.482], [0.011, 3.377, 21.302], [0.011, 8.6, 21.296], [0.011, 0.761, 22.17], [0.011, 5.985, 22.142], [-1.593, 4.295, 23.026], [1.615, 4.296, 23.026]]}}], "notes_on_the_results": {"notes": ["at electron barriers under 0.37 eV the Fermi level is inside r²SCAN's own conduction band, whose electrons may hold the barrier up", "in 1 of its 2 cells the two crystals have mixed, so the interface isn't abrupt: the barrier there is that of the mixed layer found, and not of the contact's own crystal and face, and the interface energy includes the heat of that reaction, as far as this thin cell and short search let it go", "the search could add or remove atoms at the chemical potentials given, as if from a reservoir, and the interface energy includes what that gained; had the two crystals been their only source, with pure elements left over, the same cells would give 0.02 J/m², or less if those elements reacted in turn"]}, "run_times": ["structure search with the learned potential PET-MAD, 4 runs (102 to 210 atoms): 414 to 935 s each on 16 vCPUs (AMD EPYC).", "r²SCAN relaxation in our DFT code, 2 runs (102 to 104 atoms): 55 to 173 s each on 16 vCPUs (AMD EPYC, Intel Xeon).", "r²SCAN single point in our DFT code (102 atoms): 314 s on 16 vCPUs (Intel Xeon).", "r²SCAN single point in our DFT code (104 atoms): 340 s on 16 vCPUs (Intel Xeon)."]}